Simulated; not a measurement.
{"title": "First ligand exchange, on hydroxylated monoclinic HfO₂(001), with 7.6 bridging OH per nm²: AlEt₃ monomer binds at O–H and loses Et as C₂H₆", "sort": "first ligand exchange", "process": "Steps of this sort occur in a precursor's half-cycle of atomic layer deposition. These molecules and this surface are one of many combinations that were calculated for comparison, and need not be a working process.", "equation": "O–H* + AlEt₃ → O–AlEt₂* + C₂H₆", "notation": "A star marks what is bound to the surface. Et is ethyl. AlEt₃ arrives as a monomer. Such compounds can form dimers or chains, and the energies leave out what it takes to part those.", "surface": "hydroxylated monoclinic HfO₂(001), with 7.6 bridging OH per nm²", "molecules": ["AlEt₃, triethylaluminium", "C₂H₆, ethane"], "series": [{"series": "on several surfaces: AlEt₃ monomer binds at X–H and loses Et as C₂H₆", "what_changes": "the surface", "here": "hydroxylated monoclinic HfO₂(001), with 7.6 bridging OH per nm²"}, {"series": "on hydroxylated monoclinic HfO₂(001), with 7.6 bridging OH per nm²: AlL₃ binds at O–H and loses L as HL", "what_changes": "the ligand L", "here": "Et (monomer)"}, {"series": "on hydroxylated monoclinic HfO₂(001), with 7.6 bridging OH per nm²: AlEt₃ monomer loses one Et after another, the first as it arrives from the gas", "what_changes": "the number of ligands already lost", "here": 0}], "method": {"slab": "The slab was cut from the bulk crystal, with 4 trilayers, of which the lowest is held. Water was split on it, at places that were sought with the learned potential PET-MAD and ranked in r²SCAN+rVV10. Its back has the same ending, which is held too. The cell has r²SCAN+rVV10's own lattice constants. For this record DFT relaxed all but the 36 held atoms of the slab's 120 (Hf₃₂H₁₆O₇₂), in a periodic cell of 10.18 by 10.37 Å at 90° (1.06 nm²) that is 30 Å high. Any DFT that went into making the slab beforehand, as for its lattice constants, was done in our DFT code, another plane-wave PAW code.", "dft": "Plane-wave PAW DFT in VASP 6.6.1, with a cutoff of 500 eV, the Γ point alone, Gaussian smearing of 0.01 eV and a dipole correction. Each gas is one molecule in a box, at the same cutoff. The PAW datasets are VASP's Al, C_GW_new, H_GW, Hf_sv_GW and O_GW_new, whose projectors are applied in real space on slabs. Structures were converged on r²SCAN+rVV10's own forces, to 0.03 eV/Å unless a doubt says otherwise, by our optimiser, in which a learned potential only chooses the next point. Each energy is then a single point from a fresh start, with its total moment held at a whole number. Where a closed shell on a slab had orbitals that polarise easily, or a narrow gap, a start with opposed moments was tried too, and a triplet if that won, if the gap was narrow or, in r²SCAN+rVV10, if one atom had filled and empty levels close together. A molecule with a small gap was tried at other total moments. Other methods began from r²SCAN+rVV10's moments, and on a slab kept an open shell's total. The lowest state is given, and that search can miss a lower one. The values in HSE06-D3(BJ), rev-vdW-DF2 and RPBE are such single points on r²SCAN+rVV10's structures, and not those methods' own minima or saddles. RPBE has no dispersion term, so can put a state that dispersion binds, as it does a large adsorbed molecule, far too high. Short launches in RPBE start each run, seed its spins, and print the charges of r²SCAN+rVV10's orbitals, which they then hold still. Their energies and forces, of which VASP can warn, aren't used.", "search": "Paths were searched with the potential PET-MAD (PET-MAD-S 1.6, learned from r²SCAN without spin), with D3(BJ) added. From 28 choices of reacting atoms it relaxed 224 poses with the bonds half made, tried to climb from 32 of them to saddles, and drove the bonds from 20 other starts, and found 49 paths, repeats included. The choices were of these sorts: at an OH bonded to two Hf, with that group's own hydrogen; at an OH bonded to two Hf, with the proton of a neighbour, an OH bonded to two Hf; at an O atom bonded to two Hf, with the proton of a neighbour, an OH bonded to two Hf; at an OH bonded to two Hf, with that group's own hydrogen, from a start that also touches an OH bonded to two Hf; at an OH bonded to two Hf, with that group's own hydrogen, from a start that also touches an O atom bonded to two Hf. A second learned potential made 192 further searches for saddles and relaxed 200 poses of the adsorbed gas. The path that is given began as the second potential's proposal. 10 of the lowest paths were then tried in DFT. The record gives one that runs downhill from the gas if there is one, and otherwise the lowest, preferring those without side reactions. Each saddle has a negative curvature in DFT, and was followed down on both sides. A lower path, or another reaction altogether, may exist. Any barrier between the gas and the path's start wasn't searched for in DFT.", "zero_point_terms": "They are harmonic, from the vibrations of 20 atoms at and around the reacting bonds, with all the others held. Each is for r²SCAN+rVV10's own states, and needn't suit a method whose value is between others. None is given for a value whose free molecule isn't wholly among those atoms. DFT's are from central differences of 0.03 Å, which soften the turning of an X–H, so that a free H₂'s or HF's reads up to about 200i cm⁻¹. "}, "known_errors": ["This sort of step missed our check against measurements. Against 4 measured apparent activation energies, of silanes with silica's OH and of water with Al–CH₃, with zero-point terms added, r²SCAN+rVV10 was off by 0.27 eV on average (31% of their mean size), and too low in 2. On the same structures the error was 0.26 eV (30%) in HSE06-D3(BJ), 0.28 eV (33%) in rev-vdW-DF2, 0.48 eV (56%) in RPBE. Of 5 differences over 0.3 eV between those cases, r²SCAN+rVV10 had the right sign in 3, and was off by 0.45 eV (55%) on average. One reference was measured in supercritical CO₂, and one is our slope through two measured rates. No barrier of a metal precursor, or on a nitride, was checked. As a rough test of energies, one molecule's ligand exchanges in r²SCAN+rVV10 released this share of a whole cycle's measured heat, which includes the film's condensation: 72% for Al₂O₃. These checks, and any counts of repeated searches, are from calculations in our DFT code, another code. On our DFT code's structures for 81 cases, VASP's barriers and energies differed from that code's by a mean 0.016 eV in r²SCAN+rVV10 (1.4% of their mean size), by 0.009 eV or less in HSE06-D3(BJ) and RPBE (under 1%), and by 0.031 eV in rev-vdW-DF2 (3%). In the 38 quickest of 64 cases that were repeated whole, r²SCAN+rVV10's values differed by a median 0.013 eV (1%). But three of those searches ended with another path or site, and had values up to fourfold, or 1.5 eV, apart.", "In 97 random steps of this kind, searched with one potential, a second search with twice the tries found a path more than 0.1 eV lower, or one with no barrier, in 16, where barriers averaged 0.9 eV. Three slower ones hadn't ended, and neither search can find a mechanism that wasn't among its routes.", "In our DFT code, a finer k-mesh moved barriers and reaction energies by under 0.01 eV on average (under 1%), and by 0.17 eV at most.", "Energies are electronic ones, extrapolated to no smearing, with no zero-point, thermal or entropy terms and no spin–orbit coupling. They hold for this slab and coverage, and the slab's size wasn't varied for this case."], "reacting_bonds": {"site_and_mechanism": "at an O atom bonded to two Hf, with the proton of a neighbour, an OH bonded to two Hf", "bonds_to_form": ["H117–C130", "Al121–O106"], "bonds_to_break": ["O114–H117", "Al121–C130"]}, "outcome": "One saddle was found on the path.", "values": [{"quantity": "barrier", "definition": "The energy of the saddle less that of the path's start.", "eV": {"r²SCAN+rVV10": 0.32, "HSE06-D3(BJ)": 0.35, "rev-vdW-DF2": 0.23, "RPBE": 0.11}, "agreement": "The slab's 3 methods with dispersion span 0.12 eV, or 37% of r²SCAN+rVV10's value.", "zero_point_term_to_add_eV": {"r²SCAN+rVV10": -0.09}}, {"quantity": "saddle's energy from the gas", "definition": "The energy of the saddle less that of the reactants apart. It's negative where the saddle lies below the gas's level.", "eV": {"r²SCAN+rVV10": -1.71, "HSE06-D3(BJ)": -1.73, "rev-vdW-DF2": -1.42, "RPBE": 0.3}, "agreement": "The slab's 3 methods with dispersion agree on the sign, and span 0.31 eV, or 18% of r²SCAN+rVV10's value. RPBE, without dispersion, has the opposite sign to r²SCAN+rVV10."}, {"quantity": "reverse barrier", "definition": "The energy of the saddle less that of the path's end.", "eV": {"r²SCAN+rVV10": 0.98, "HSE06-D3(BJ)": 1.05, "rev-vdW-DF2": 1.02, "RPBE": 1.37}, "agreement": "The slab's 3 methods with dispersion span 0.07 eV, or 7% of r²SCAN+rVV10's value.", "zero_point_term_to_add_eV": {"r²SCAN+rVV10": -0.1}}, {"quantity": "largest rise", "definition": "Each method's own largest rise from one state to a later one, between the reactants and the products, among the states that it calculated. In r²SCAN+rVV10 it's from the path's start to the saddle.", "eV": {"r²SCAN+rVV10": 0.32, "HSE06-D3(BJ)": 0.35, "rev-vdW-DF2": 0.23, "RPBE": 0.3}, "agreement": "The slab's 3 methods with dispersion span 0.12 eV, or 37% of r²SCAN+rVV10's value.", "zero_point_term_to_add_eV": {"r²SCAN+rVV10": -0.09}}, {"quantity": "adsorption energy", "definition": "The energy of the path's start less that of the reactants apart. It's negative where the gas binds, before it reacts. Only places near the reacting sites were searched.", "eV": {"r²SCAN+rVV10": -2.03, "HSE06-D3(BJ)": -2.08, "rev-vdW-DF2": -1.65, "RPBE": 0.19}, "agreement": "The slab's 3 methods with dispersion agree on the sign, and span 0.43 eV, or 21% of r²SCAN+rVV10's value. RPBE, without dispersion, has the opposite sign to r²SCAN+rVV10."}, {"quantity": "reaction energy", "definition": "The energy of the products apart less that of the reactants apart. It's negative where the step releases energy. The surface after was relaxed from this path's end, and may not be in its lowest form.", "eV": {"r²SCAN+rVV10": -2.44, "HSE06-D3(BJ)": -2.49, "rev-vdW-DF2": -2.23, "RPBE": -1.31}, "agreement": "The slab's 3 methods with dispersion agree on the sign, and span 0.26 eV, or 11% of r²SCAN+rVV10's value. RPBE, without dispersion, has the same sign as r²SCAN+rVV10."}, {"quantity": "reaction energy to the lowest product found", "definition": "The same equation's energy, to the lowest product of a separate search over sites and conformers, which a learned potential proposed and DFT relaxed. No path to that product was calculated. This case's series take this value. Its route or site, before it relaxed: at an OH bonded to two Hf, with the proton of a neighbour, an OH bonded to two Hf. In it O102 is bonded to H118, Hf97 and Hf94; O113 is bonded to Al121, Hf97 and Hf93; H118 is bonded to O102; Al121 is bonded to O113, O105, C137 and C130.", "eV": {"r²SCAN+rVV10": -3.47, "HSE06-D3(BJ)": -3.52, "rev-vdW-DF2": -3.18, "RPBE": -2.16}, "agreement": "The slab's 3 methods with dispersion agree on the sign, and span 0.34 eV, or 10% of r²SCAN+rVV10's value. RPBE, without dispersion, has the same sign as r²SCAN+rVV10."}, {"quantity": "reaction energy before anything leaves", "definition": "The energy of the path's end less that of the reactants apart.", "eV": {"r²SCAN+rVV10": -2.7, "HSE06-D3(BJ)": -2.78, "rev-vdW-DF2": -2.45, "RPBE": -1.06}, "agreement": "The slab's 3 methods with dispersion agree on the sign, and span 0.33 eV, or 12% of r²SCAN+rVV10's value. RPBE, without dispersion, has the same sign as r²SCAN+rVV10."}, {"quantity": "desorption energy of what leaves", "definition": "The energy of the products apart less that of the path's end. It includes the surface's relaxation afterwards, and no barrier to it was searched for.", "eV": {"r²SCAN+rVV10": 0.26, "HSE06-D3(BJ)": 0.29, "rev-vdW-DF2": 0.22, "RPBE": -0.24}, "agreement": "The slab's 3 methods with dispersion agree on the sign, and span 0.07 eV, or 27% of r²SCAN+rVV10's value. RPBE, without dispersion, has the opposite sign to r²SCAN+rVV10.", "zero_point_term_to_add_eV": {"r²SCAN+rVV10": -0.02}}], "rate_constants": {"about": "log₁₀ of rates in s⁻¹ over one saddle at one site, by harmonic transition-state theory. Each takes its method's energies, and r²SCAN+rVV10's quantum vibrations of the atoms that the zero-point terms cover, with those under 50 cm⁻¹ raised to that. The spread is that of the methods with dispersion. It isn't the whole error, since tunnelling, other paths, anharmonic motion and the other atoms' entropy are left out. None is given where a barrier is too low for the theory, or from a molecule that the method binds by under 3kT. They haven't been checked against measurements, and aren't rates of growth or etching.", "tables": [{"of": "From the path's start over the saddle. The molecule can desorb instead, so this doesn't rank gases by how readily they react.", "rates": [{"celsius": 100, "log10_per_second": {"r²SCAN+rVV10": 9.7, "HSE06-D3(BJ)": 9.3, "rev-vdW-DF2": 10.9, "RPBE": null}, "spread_in_decades": 1.6}, {"celsius": 200, "log10_per_second": {"r²SCAN+rVV10": 10.4, "HSE06-D3(BJ)": 10.1, "rev-vdW-DF2": 11.3, "RPBE": null}, "spread_in_decades": 1.2}, {"celsius": 300, "log10_per_second": {"r²SCAN+rVV10": 10.8, "HSE06-D3(BJ)": 10.5, "rev-vdW-DF2": 11.6, "RPBE": null}, "spread_in_decades": 1.1}, {"celsius": 400, "log10_per_second": {"r²SCAN+rVV10": 11.1, "HSE06-D3(BJ)": 10.9, "rev-vdW-DF2": 11.8, "RPBE": null}, "spread_in_decades": 0.9}]}, {"of": "Backwards from the path's end over the saddle. The molecule can desorb instead, so this doesn't rank gases by how readily they react.", "rates": [{"celsius": 100, "log10_per_second": {"r²SCAN+rVV10": -0.7, "HSE06-D3(BJ)": -1.6, "rev-vdW-DF2": -1.3, "RPBE": null}, "spread_in_decades": 0.9}, {"celsius": 200, "log10_per_second": {"r²SCAN+rVV10": 1.7, "HSE06-D3(BJ)": 1.0, "rev-vdW-DF2": 1.3, "RPBE": null}, "spread_in_decades": 0.7}, {"celsius": 300, "log10_per_second": {"r²SCAN+rVV10": 3.3, "HSE06-D3(BJ)": 2.7, "rev-vdW-DF2": 3.0, "RPBE": null}, "spread_in_decades": 0.6}, {"celsius": 400, "log10_per_second": {"r²SCAN+rVV10": 4.4, "HSE06-D3(BJ)": 4.0, "rev-vdW-DF2": 4.2, "RPBE": null}, "spread_in_decades": 0.4}]}]}, "notes": ["HSE06-D3(BJ)'s exact exchange is on VASP's coarser grid (PRECFOCK = Fast). "], "states": {"about": "All of these are r²SCAN+rVV10's, unless a key names another method. An atom's number is its place in the cell, and a bonded neighbour is any atom within about 1.3 times the sum of the covalent radii, which at a saddle can be a mere contact. Energies count from the surface before the step, with any arriving gas far away. An imaginary wavenumber is from DFT's curvature along a direction that the optimiser's model gave, so its size is roughly a lower limit. Stiff vibrations are the harmonic ones above 1300 cm⁻¹, of the atoms around the reacting bonds alone. A slab's gap and edges are those of the whole thin slab at its k-points, surface states and underside included, so they aren't the material's own. Where a molecule has no bound empty level, its LUMO is a state of its box. The dipole is the whole cell's, and is positive where its positive end is on top. Bader's charges are from VASP's smooth valence density, in basins that critic2 found, and in tests lay up to 0.23 e from those of our DFT code (about 6% of Si's, and 10% of H's). ", "in_order": [{"state": "the surface before the step", "is": "a minimum", "lengths_Å": {"O114–H117": 0.96}, "stiff_vibrations_per_cm": [3817], "bonded_neighbours_Å": {"O106": "Hf99 1.96, Hf94 2.02", "O114": "H117 0.96, Hf98 2.13, Hf94 2.19", "H117": "O114 0.96"}, "bader_charges_e": {"O106": -1.24, "O114": -1.29, "H117": 0.63}, "gap_eV": {"r²SCAN+rVV10": 4.8, "HSE06-D3(BJ)": 5.94}, "band_edges_from_the_vacuum_eV": {"r²SCAN+rVV10": {"highest_filled": -7.11, "lowest_empty": -2.31}, "HSE06-D3(BJ)": {"highest_filled": -7.85, "lowest_empty": -1.92}}, "dipole_e_Å": -0.01}, {"state": "the arriving gas", "is": "a molecule of AlC₆H₁₅", "lengths_Å": {"Al121–C130": 1.96}, "bonded_neighbours_Å": {"Al121": "C130 1.96, C137 1.96, C123 1.96", "C130": "H135 1.10, H134 1.10, C129 1.53, Al121 1.96"}, "bader_charges_e": {"Al121": 2.22, "C130": -0.68}, "homo_lumo_gap_eV": {"r²SCAN+rVV10": 5.05, "HSE06-D3(BJ)": 5.73}}, {"state": "the path's start", "is": "a minimum", "energy_eV": -2.03, "lengths_Å": {"H117–C130": 2.0, "Al121–O106": 1.84, "O114–H117": 0.97, "Al121–C130": 2.02}, "bonded_neighbours_Å": {"O106": "Al121 1.84, Hf99 2.08, Hf94 2.09", "O114": "H117 0.97, Hf98 2.11, Hf94 2.13", "H117": "O114 0.97", "Al121": "O106 1.84, C123 1.99, C130 2.02, C137 2.03", "C130": "H134 1.10, H135 1.10, C129 1.54, Al121 2.02"}, "bader_charges_e": {"O106": -1.43, "O114": -1.35, "H117": 0.68, "Al121": 2.32, "C130": -0.59, "sum over the atoms from the gas": 0.08}, "gap_eV": {"r²SCAN+rVV10": 3.36, "HSE06-D3(BJ)": 4.3}, "dipole_e_Å": -0.04}, {"state": "the saddle", "is": "a saddle", "energy_eV": -1.71, "lengths_Å": {"H117–C130": 1.37, "Al121–O106": 1.81, "O114–H117": 1.25, "Al121–C130": 2.17}, "angles_deg": {"O114–H117–C130": 163, "Al121–C130–H117": 68, "C130–Al121–O106": 115}, "imaginary_wavenumber_per_cm": 973, "bonded_neighbours_Å": {"O106": "Al121 1.81, Hf99 2.06, Hf94 2.11", "O114": "H117 1.25, Hf98 2.04, Hf94 2.06", "H117": "O114 1.25, C130 1.37", "Al121": "O106 1.81, C123 1.98, C137 1.99, C130 2.17", "C130": "H135 1.10, H134 1.10, H117 1.37, C129 1.54, Al121 2.17"}, "bader_charges_e": {"O106": -1.43, "O114": -1.26, "H117": 0.43, "Al121": 2.33, "C130": -0.5}, "gap_eV": {"r²SCAN+rVV10": 3.79, "HSE06-D3(BJ)": 4.77}, "dipole_e_Å": 0.11}, {"state": "the path's end", "is": "a minimum", "energy_eV": -2.7, "lengths_Å": {"H117–C130": 1.09, "Al121–O106": 1.82, "O114–H117": 2.43, "Al121–C130": 3.89}, "bonded_neighbours_Å": {"O106": "Al121 1.82, Hf99 2.06, Hf94 2.14", "O114": "Hf98 1.98, Hf94 1.99", "H117": "C130 1.09", "Al121": "O106 1.82, O115 1.90, C123 1.96, C137 1.97", "C130": "H117 1.09, H134 1.09, H135 1.09, C129 1.52"}, "bader_charges_e": {"O106": -1.42, "O114": -1.22, "H117": -0.02, "Al121": 2.34, "C130": 0.06}, "gap_eV": {"r²SCAN+rVV10": 3.74, "HSE06-D3(BJ)": 4.71}, "dipole_e_Å": -0.02, "other_bonds_since_the_reactants": "O115–Al121 formed"}, {"state": "the surface after the step", "is": "a minimum", "lengths_Å": {"Al121–O106": 1.82}, "stiff_vibrations_per_cm": [1421, 1430, 2921, 2998, 3006, 3046], "bonded_neighbours_Å": {"O106": "Al121 1.82, Hf99 2.06, Hf94 2.13", "O114": "Hf98 1.98, Hf94 1.99", "Al121": "O106 1.82, O115 1.89, C123 1.96, C137 1.97"}, "bader_charges_e": {"O106": -1.42, "O114": -1.23, "Al121": 2.34}, "gap_eV": {"r²SCAN+rVV10": 3.74, "HSE06-D3(BJ)": 4.72}, "band_edges_from_the_vacuum_eV": {"r²SCAN+rVV10": {"highest_filled": -6.03, "lowest_empty": -2.29}, "HSE06-D3(BJ)": {"highest_filled": -6.64, "lowest_empty": -1.91}}, "dipole_e_Å": 0.01, "other_bonds_since_the_reactants": "O115–Al121 formed, and Hf96–O115 parted"}, {"state": "the leaving gas", "is": "a molecule of C₂H₆", "lengths_Å": {"H117–C130": 1.09}, "bonded_neighbours_Å": {"H117": "C130 1.09", "C130": "H117 1.09, H134 1.09, H135 1.09, C129 1.52"}, "bader_charges_e": {"H117": -0.01, "C130": 0.11}, "homo_lumo_gap_eV": {"r²SCAN+rVV10": 8.34, "HSE06-D3(BJ)": 8.75}}]}, "structures": {"about": "Positions in Å of the reacting groups and the atoms that hold them, with the vacuum along +z. The slab is periodic in its plane, so two bonded atoms may be printed a cell apart. The minima and saddles are r²SCAN+rVV10's.", "the path's start": "Hf94 1.63 7.98 15.47; Hf98 3.75 10.58 15.75; Hf99 3.76 5.41 15.86; O106 2.20 6.45 16.78; O114 2.99 8.94 16.81; O115 2.93 3.77 16.90; H117 2.82 8.86 17.76; Al121 2.53 6.40 18.59; C122 -0.24 5.89 19.03; C123 1.10 5.20 19.30; H124 -1.12 5.26 19.18; H125 -0.37 6.78 19.66; H126 -0.31 6.28 18.00; H127 1.08 4.19 18.87; H128 1.21 5.06 20.38; C129 3.53 8.97 19.99; C130 2.30 8.15 19.56; H131 4.20 9.22 19.16; H132 3.27 9.91 20.49; H133 4.15 8.40 20.70; H134 1.79 7.82 20.48; H135 1.55 8.82 19.11; C136 4.87 4.49 19.27; C137 4.49 5.84 18.64; H138 4.14 4.18 20.02; H139 4.93 3.69 18.52; H140 5.85 4.52 19.76; H141 5.24 6.13 17.89; H142 4.71 6.63 19.38", "the saddle": "Hf94 1.67 8.01 15.47; Hf98 3.72 10.54 15.78; Hf99 3.75 5.41 15.81; O106 2.30 6.48 16.79; O114 2.88 8.99 16.82; O115 2.88 3.89 17.01; H117 2.72 8.64 18.01; Al121 2.66 6.63 18.56; C122 -0.22 6.36 19.02; C123 1.13 5.75 19.45; H124 -1.09 5.74 19.23; H125 -0.39 7.33 19.49; H126 -0.24 6.57 17.93; H127 1.15 4.69 19.17; H128 1.19 5.76 20.54; C129 3.55 9.77 19.59; C130 2.54 8.64 19.37; H131 3.33 10.61 18.93; H132 3.52 10.14 20.62; H133 4.57 9.44 19.38; H134 2.65 7.94 20.21; H135 1.51 9.01 19.46; C136 4.96 4.90 19.54; C137 4.58 6.19 18.80; H138 4.46 4.83 20.51; H139 4.68 4.00 18.98; H140 6.04 4.83 19.72; H141 5.21 6.29 17.90; H142 4.95 7.04 19.40", "the path's end": "Hf94 1.69 8.03 15.52; Hf98 3.69 10.53 15.83; Hf99 3.82 5.42 15.73; O106 2.30 6.37 16.74; O114 2.77 9.08 16.81; O115 2.96 4.09 17.27; H117 2.01 8.57 19.07; Al121 2.57 5.59 18.37; C122 -0.22 6.34 18.97; C123 0.91 5.37 19.38; H124 -1.22 5.99 19.25; H125 -0.07 7.33 19.41; H126 -0.23 6.51 17.88; H127 0.57 4.34 19.21; H128 1.06 5.44 20.47; C129 3.19 10.17 19.91; C130 2.13 9.08 20.03; H131 2.91 10.91 19.16; H132 3.34 10.69 20.86; H133 4.15 9.74 19.60; H134 2.38 8.34 20.79; H135 1.16 9.51 20.30; C136 5.18 4.99 19.65; C137 4.38 6.11 18.95; H138 4.66 4.61 20.53; H139 5.35 4.14 18.98; H140 6.17 5.33 19.98; H141 4.98 6.51 18.11; H142 4.30 6.98 19.62"}, "run_times": ["search for the step's paths with the learned potential PET-MAD and D3(BJ) (142 atoms): 5,534 s on 16 vCPUs (AMD EPYC).", "first guesses at the step's saddles with the learned potential PET-MAD and D3(BJ) (142 atoms): 619 s on 16 vCPUs (AMD EPYC).", "searches for saddles and their ends with a learned potential, and not DFT, 3 runs (142 atoms): 43 to 194 s each on one shared H100.", "turning groups about their bonds, with no energies: 4 s on 4 vCPUs (AMD EPYC).", "relaxations with a learned potential, and not DFT, 2 runs (134 to 142 atoms): 42 to 55 s each on one shared H100.", "checks of the proposed structures with the learned potential PET-MAD and D3(BJ), 2 runs (142 atoms): 64 to 687 s each on 8 vCPUs (AMD EPYC).", "r²SCAN+rVV10 relaxation in VASP, with the learned potential PET-MAD choosing the steps, 11 runs (120 to 142 atoms): 540 to 1,524 s each on 32 vCPUs (AMD EPYC, Intel Xeon).", "r²SCAN+rVV10 single point in VASP, after a rough start in RPBE, 14 runs (120 to 142 atoms): 293 to 526 s each on 32 vCPUs (AMD EPYC, Intel Xeon).", "r²SCAN+rVV10 relaxation of a molecule in VASP, with the learned potential PET-MAD choosing the steps, 4 runs (8 to 22 atoms): 127 to 2,821 s each on 8 vCPUs (AMD EPYC).", "r²SCAN+rVV10 single point of a molecule in VASP, after a rough start in RPBE, 3 runs (8 to 22 atoms): 107 to 206 s each on 8 vCPUs (AMD EPYC).", "r²SCAN+rVV10 search for saddles and their ends in VASP, with the learned potential PET-MAD choosing the steps (142 atoms): 16,274 s on 32 vCPUs (Intel Xeon).", "search for the lowest product with the learned potential PET-MAD and D3(BJ) (142 atoms): 780 s on 16 vCPUs (AMD EPYC).", "rev-vdW-DF2 single point in VASP, after a rough start in RPBE, 6 runs (120 to 142 atoms): 227 to 433 s each on 16 vCPUs (AMD EPYC, Intel Xeon).", "RPBE single point in VASP, after a rough start in RPBE, 6 runs (120 to 142 atoms): 148 to 371 s each on 16 vCPUs (AMD EPYC, Intel Xeon).", "HSE06-D3(BJ) single point in VASP, after a rough start in RPBE, 6 runs (120 to 142 atoms): 983 to 1,488 s each on 32 vCPUs (AMD EPYC, Intel Xeon).", "rev-vdW-DF2 single point of a molecule in VASP, after a rough start in RPBE, 2 runs (8 to 22 atoms): 39 to 99 s each on 8 vCPUs (AMD EPYC, Intel Xeon).", "RPBE single point of a molecule in VASP, after a rough start in RPBE, 2 runs (8 to 22 atoms): 20 to 57 s each on 8 vCPUs (AMD EPYC, Intel Xeon).", "HSE06-D3(BJ) single point of a molecule in VASP, after a rough start in RPBE, 2 runs (8 to 22 atoms): 24 to 80 s each on 8 vCPUs (AMD EPYC, Intel Xeon).", "r²SCAN+rVV10 force constants by finite differences in VASP, 5 runs (120 to 142 atoms): 9,597 to 14,593 s each on 32 vCPUs (AMD EPYC, Intel Xeon).", "r²SCAN+rVV10 force constants by finite differences in VASP, 2 runs (8 to 22 atoms): 1,238 to 5,196 s each on 8 vCPUs (AMD EPYC, Intel Xeon)."]}